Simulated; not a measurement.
{"formula": "La2Bi", "space_group": "I4/mmm", "property": "surface energy and work function", "of": {"face": "(1 0 1)", "terminations": ["Bi, with La at 0.62 Å beneath it as cut", "La, with La at 0.82 Å and La at 1.64 Å beneath it as cut"]}, "method": {"name": "r²SCAN+rVV10 on a slab", "program": "dft", "known_error": "In our r²SCAN tests on four faces of Fe and Ni, work functions were 0.25 to 1.0 eV too low, and Fe's mean surface energy matched measurement; other magnets' are untested."}, "notes": ["Those differ slightly, which adds to the error of any difference between the runs, and can by itself fail a check.", "The slab was started in the crystal's magnetic order, and no other was tried at the face.", "The surface stress is rough: in our test on one face of a metal, it went from 0.8 to 1.9 N/m with the mesh and the thickness.", "The cut breaks 15.6 La–Bi (3.40 to 3.46 Å) and 13.4 La–La (3.30 to 4.17 Å) bonds per nm², for the two new faces together.", "The slab's two sides differ, so its energy and stress are their means, and any pair of numbers is in the order of the terminations.", "The slab is bare and stoichiometric. A learned potential (PET-OMat) chose its cut and starting positions, from which r²SCAN+rVV10 relaxed it, with its middle held. A reconstruction may have been missed, and no other thickness was tried.", "The values leave out spin–orbit coupling."], "caution": "Some of these results are doubtful; see the notes after them.", "values": {"mean_surface_energy_J_per_m2": 1.01, "work_function_eV": [3.36, 2.97], "mean_tensile_surface_stress_averaged_over_directions_N_per_m": 1.2, "outer_atoms_move_out_from_slab_middle_A": [{"Bi": -0.14}, {"La": -0.24}]}, "structure": {"cell": {"a": 4.661, "c": 18.698}, "sites": [["La", "4c", 0, 0.5, 0], ["La", "4e", 0, 0, 0.1815], ["Bi", "4e", 0, 0, 0.3636]], "relaxed_in": "r²SCAN+rVV10", "starting_structure": "a calculated one from the Materials Project", "slab": {"atoms": 18, "thickness_A": 13.6, "surface_cell": {"a": 4.66, "b": 9.91, "gamma": 103.6}}}, "ground_state": {"method": "r²SCAN+rVV10", "program": "dft", "energy_above_hull_meV_per_atom": 0, "magnetic_order": "ferromagnetic"}, "notes_on_the_results": {"notes": ["The final run, on a finer mesh than the relaxation's, leaves forces of up to 0.11 eV/Å, so the moves are rough.", "Another cut of this face gives 1.03 J/m².", "Another cut of this face gives 1.04 J/m², as the mean of its two sides.", "The remaining notes are on the crystal's structure and ground state.", "DFT often gives a metal weak moments that the real one lacks, so this one's may not be real."]}, "run_times": {"this_property": ["The learned potential PET-OMat, first guess at the structure, which DFT may not use (6 atoms): 12 s on 4 vCPUs (AMD EPYC).", "The learned potential PET-OMat, screening and relaxations of candidate slabs, 3 runs (at most 96 atoms): from 40 s (1 face) to 2.4 min (12 faces) on 16 vCPUs, summing to 3.8 min.", "r²SCAN+rVV10 relaxation in a fixed cell, 6 runs (spin-polarised, cell with vacuum): from 38 s (12 atoms, 64 k-points, 5 steps) to 18 min (48 atoms, 12 k-points, 10 steps) on 16 vCPUs (AMD EPYC), summing to 50 min.", "r²SCAN+rVV10 single point, 10 runs (spin-polarised): from 41 s (12 atoms, 144 k-points, cell with vacuum) to 9.2 min (18 atoms, 72 k-points, cell with vacuum) on 16 vCPUs (AMD EPYC), summing to 36 min.", "r²SCAN+rVV10 relaxation in a fixed cell (18 atoms, 32 k-points, spin-polarised, cell with vacuum, 6 steps): 40 min on 16 vCPUs (AMD EPYC).", "r²SCAN+rVV10 single point, with its SCF unconverged (18 atoms, 72 k-points, spin-polarised, cell with vacuum): 26 min on 16 vCPUs (AMD EPYC).", "r²SCAN+rVV10 single point (18 atoms, 72 k-points, spin-polarised, cell with vacuum): 35 min on 32 vCPUs (AMD EPYC).", "Together these used 60 vCPU-hours.", "These runs were for 6 cuts of its faces together."]}}